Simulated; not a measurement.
{"formula": "La2PtAu", "space_group": "Amm2", "property": "Mössbauer parameters", "of": {"nucleus": "197Au"}, "method": {"name": "r²SCAN", "program": "dft", "known_error": "Those of linear gold(I) were 11 to 38% too small, and those of square-planar gold(III) up to 1.9 mm/s off, most of all where the measured one is near zero."}, "notes": ["Spin–orbit coupling is left out, which can move the gradients at and beside Pt and Au. In our tests it moved some heavy elements' by next to nothing, and Bi's in Bi₂Se₃ by over half.", "The line was fitted to shifts from −1.47 to +2.45 mm/s, so one outside that range may be further off."], "values": {"sites": {"Au": {"isomer_shift_mm_per_s": null, "quadrupole_splitting_mm_per_s": 1.86, "Vzz_1e21_V_per_m2": 17.3, "asymmetry": 0.28, "Vzz_axis": "along b"}}}, "structure": {"cell": {"a": 4.639, "b": 4.003, "c": 11.401}, "sites": [["La", "2a", 0, 0, 0], ["La", "2b", 0.5, 0, 0.2715], ["Pt", "2a", 0, 0, 0.7311], ["Au", "2b", 0.5, 0, 0.5492]], "relaxed_in": "r²SCAN", "starting_structure": "a calculated one from the Open Quantum Materials Database"}, "ground_state": {"method": "r²SCAN", "program": "dft", "energy_above_hull_meV_per_atom": 13, "magnetic_order": "none"}, "notes_on_the_results": {"notes": ["The parameters are for atoms at rest. Velocities are for the γ ray of 77.3 keV. The splitting has the sign of eQVzz, for the ground level's tabulated quadrupole moment Q of +547 mb (Stone, IAEA, INDC(NDS)-0833, 2021).", "At Au the isomer shift comes out as +7.66 mm/s.", "By Löwdin's projections in the DFT code, Au's d orbitals hold 9.55 electrons, and dxy + dx²−y² − (dxz + dyz)/2 − dz² is −0.01, with z along the axis of Vzz. These counts move charge from anions to cations, so they compare only between sites with like neighbours, and to about 0.03 electron. A positive imbalance makes Vzz more positive, but uneven p orbitals, which aren't counted, often outweigh it.", "The isomer shift is against a source in Pt, from the density at the nucleus by a straight line that is fitted to the measured shifts of 12 sites. It misses those by nearly a fifth of their range, so the shift isn't given as a value.", "The remaining notes are on the crystal's structure and ground state.", "The crystal lies 13 meV per atom above another structure of this formula, one from our own calculations in space group Pmma."]}, "run_times": {"this_property": ["r²SCAN single point with electric field gradients (4 atoms, 9,600 k-points): 2.6 min on 16 vCPUs (Intel Xeon).", "r²SCAN single point with electric field gradients on a coarser k-mesh as a check (4 atoms, 3,900 k-points): 2.0 min on 4 vCPUs (Intel Xeon).", "r²SCAN single point (4 atoms, 1,920 k-points): 69 s on 4 vCPUs (AMD EPYC).", "Together these used 54 vCPU-minutes."]}}